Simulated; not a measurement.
{"formula": "Rb3Ce2YS6", "space_group": "C2/m", "property": "refractive index and optical absorption", "method": {"name": "r²SCAN+rVV10 by independent particles, moved to HSE06's gap, without excitons, local fields, phonons or spin–orbit coupling", "program": "dft", "known_error": "We have no test on magnets, and in our tests on 54 other crystals with direct gaps over 1.2 eV, it missed the refractive index measured below the gap by 3% on average."}, "notes": ["Spin–orbit coupling, which is left out, splits a partly filled f shell, and may change the gap and this spectrum markedly.", "The onsets share the error of HSE06's gap. We have no test on such magnets, and in our tests on 44 magnetic insulators of 3d metals HSE06 missed the measured gap by 0.7 eV on average.", "Coordinates of k are in the reciprocal axes of the conventional cell.", "The remaining notes are on the crystal's structure and ground state.", "r²SCAN leaves the 4f electron of trivalent Ce at the Fermi level, which can make an insulator a metal. A partly filled 4f shell has several states in r²SCAN, and a calculation can end in one that is up to 0.1 eV per atom above the lowest.", "Beside the open 4f shell of trivalent Ce, Eu or Yb, the gap in r²SCAN+rVV10 usually opens at the 4f levels, and was 4 to 8 times too narrow in our tests on five oxides.", "r²SCAN+rVV10 can choose the wrong magnetic order, or give one to a crystal that really has none."], "caution": "Some of these results are doubtful; see the notes after them.", "values": {"refractive_index_at_long_wavelengths": 1.99, "electronic_permittivity": 3.98, "refractive_index_at_589_nm": 2.05, "refractive_index_at_589_nm_by_polarisation": {"perpendicular to the ab plane": 1.98, "along b": 2.08, "along a": 2.08}, "birefringence_at_long_wavelengths": 0.084, "birefringence_at_589_nm": 0.099, "abbe_number": 23, "onset_of_direct_absorption_at_1_per_μm_eV": 3.02, "onset_above_band_gap_eV": 0.08, "onset_of_direct_absorption_at_10_per_μm_eV": 5.42, "direct_absorption_at_589_nm_per_μm": 0, "efficiency_of_an_ideal_solar_cell_0.5_μm_thick_by_direct_absorption_percent": 3.7}, "structure": {"cell": {"a": 7.236, "b": 12.533, "c": 7.976, "beta": 107.61}, "sites": [["Rb", "2a", 0, 0, 0], ["Rb", "4g", 0, 0.3319, 0], ["Ce", "4h", 0, 0.1665, 0.5], ["Y", "2d", 0, 0.5, 0.5], ["S", "4i", 0.2422, 0, 0.6977], ["S", "8j", 0.2276, 0.3381, 0.6971]], "relaxed_in": "r²SCAN+rVV10", "starting_structure": "a calculated one from the Alexandria database"}, "ground_state": {"method": "r²SCAN+rVV10", "program": "dft", "energy_above_hull_meV_per_atom": 4, "magnetic_order": "ferromagnetic", "kind_of_order_is_decided_in_this_method": false}, "notes_on_the_results": {"notes": ["Every transition is moved up by 2.18 eV, which makes the least direct gap 2.97 eV, as in HSE06. The band gap in HSE06 is 2.95 eV, and without phonons nothing is absorbed between the two.", "The transition across r²SCAN+rVV10's least direct gap, at the zone-boundary point k = (0, 1, 0), is weak: its Kane energy 2|p|²/m is 0.03 eV, as a mean over polarisations. The first transition at that point whose mean Kane energy is 1 eV or more lies 2.38 eV higher.", "Some polarisation reaches 1 per μm at 3.01 eV, and at 3.09 eV all of them do, a spread of 0.08 eV. The first polarisation lies along a and the last perpendicular to the ab plane, 86° apart.", "Up to 10 eV, the mean ε₂, smoothed by 0.1 eV, has peaks of 0.31 at 3.2 eV, 5.4 at 6.3 eV and 6.7 at 8.8 eV.", "Sunlight (AM1.5G) offers 2.2 mA/cm² above the band gap of 2.95 eV, of which a film 500 nm thick on a mirror, with no reflection at its front, absorbs 1.5. With only the radiative loss of a perfect absorber with that gap, a film's efficiency would be 3.7%. That is as uncertain as the absorption near the edge.", "The shift exceeds the gap that it corrects, so the strength of the absorption near the edge is uncertain. Where that absorption is strong, the index is uncertain too, even at long wavelengths. In a magnet one shift for all transitions is crude, and those within an ion's own shell, which colour many such crystals, are missing. r²SCAN+rVV10 misplaces the f levels of Ce, so the transitions from or to them are unreliable.", "The remaining notes are on the crystal's structure and ground state.", "The magnetic order is undecided, since the lowest states are too close to rank with confidence.", "The gap depends on the order: in r²SCAN+rVV10 and on the same k-points, another state, with opposed spins and no net moment, has a gap that is 0.11 eV wider."]}, "run_times": {"this_property": ["HSE06 single point with band energies (12 atoms, 3×3×3 k-mesh, bands at 6 k-points, spin-polarised): 2.9 min on 16 vCPUs (Intel Xeon).", "r²SCAN+rVV10 single point with independent-particle optics, 2 runs (12 atoms, 5×5×5 k-mesh, spin-polarised): 66 s (1 k-point for the optics, 49 empty bands) and 16 min (91 empty bands, k·p interpolation between the k-points) on 16 vCPUs (Intel Xeon).", "Together these used 5.4 vCPU-hours."]}}